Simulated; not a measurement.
{"formula": "Ni7(PO4)6", "space_group": "C2/m", "property": "effective masses", "method": {"name": "r²SCAN+U without spin–orbit coupling or phonons, as the bare bands' conductivity masses, averaged over each edge's carriers at 300 K", "program": "The DFT code and BoltzTraP2 26.3.1", "known_error": "Our tests don't cover masses that fail their checks, or that are from a gap under 0.1 eV."}, "notes": ["Values are capped at 50 mₑ. A heavier mass is only rough, and the interpolation's noise can make it far too light.", "These masses can depend strongly on the U, and with the same U two codes differed by a quarter in one of our tests. Real carriers in such a crystal may hop as small polarons, which are left out.", "The remaining notes are on the crystal's structure and ground state.", "In our tests on oxides of divalent Mn or Ni, the gap in r²SCAN with a U was mostly too narrow, by up to 1.8 eV.", "r²SCAN+U can choose the wrong magnetic order, or give one to a crystal that really has none."], "caution": "Some of these results are doubtful; see the notes after them.", "structure": {"cell": {"a": 10.421, "b": 13.744, "c": 6.516, "beta": 103.44}, "sites": [["Ni", "2a", 0, 0, 0], ["Ni", "4g", 0, 0.3817, 0], ["Ni", "8j", 0.1664, 0.1926, 0.8162], ["P", "4i", 0.2991, 0, 0.0156], ["P", "8j", 0.091, 0.1956, 0.2831], ["O", "4i", 0.1872, 0, 0.124], ["O", "4i", 0.4393, 0, 0.1608], ["O", "8j", 0.0113, 0.1111, 0.7977], ["O", "8j", 0.0136, 0.2813, 0.7705], ["O", "8j", 0.1563, 0.182, 0.5085], ["O", "8j", 0.1908, 0.2088, 0.1433], ["O", "8j", 0.1981, 0.4065, 0.121]], "relaxed_in": "r²SCAN+U (U = 2.4 eV on Ni)", "starting_structure": "a calculated one from the Materials Project"}, "values": {"electron_mass_mₑ": null, "hole_mass_mₑ": null}, "ground_state": {"method": "r²SCAN+U", "program": "dft", "energy_above_hull_meV_per_atom": 94, "magnetic_order": "antiferromagnetic", "kind_of_order_is_decided_in_this_method": false}, "notes_on_the_results": {"notes": ["Carrier masses, by BoltzTraP2 on the DFT code's bands in r²SCAN+U without spin–orbit coupling, whose gap is 0.08 eV. They are averaged over the carriers in all of a band edge's valleys at 300 K, with one relaxation time. The figures in these notes are only a guide, and aren't given as values.", "Electrons: 1.68 mₑ along a, 3.05 along b and 4900 normal to the ab plane, with a harmonic mean of 3.24. Their density-of-states mass, with all bands and valleys, is 3.80 mₑ. At the edge's own wavevector, the next band of its spin lies 0.28 eV higher. Among the states within 0.1 eV of the edge, that vertical distance falls to about 0.18 eV.", "Holes: 11.8 mₑ along b, 13.0 at 3° from a and 73 at 3° from the normal to the ab plane, with a harmonic mean of 17.1. Their density-of-states mass, with all bands and valleys, is 8.23 mₑ. At the edge's own wavevector, the next band of its spin lies 0.12 eV lower. Among the states within 0.1 eV of the edge, that vertical distance falls to zero.", "The magnetic cell is twice as large as the crystal's primitive cell. That folds the bands, so the next band can be the same one, brought from another wavevector.", "With a gap under 0.1 eV the masses are unsure, since a slight error in the levels could close it, or change a light mass greatly.", "The remaining notes are on the crystal's structure and ground state.", "The magnetic order is undecided, since the lowest states are too close to rank with confidence."]}, "run_times": {"this_property": ["r²SCAN+U single point with band energies, 7 runs (74 atoms, 108 k-points, spin-polarised): from 76 s (bands at 22 k-points) to 10 min (bands at 160 k-points) on 16 vCPUs, summing to 33 min.", "BoltzTraP2, band interpolation and Boltzmann transport (74 atoms, 26 bands, 206 irreducible k-points): 5 s on 4 vCPUs (AMD EPYC).", "Together these used 8.9 vCPU-hours."]}}